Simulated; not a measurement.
{"material": "amorphous Al₃₆Na₃₁Si₁₇Zr₁₆ oxide", "nominal_atomic_percent": {"Al": 15.29, "Na": 13.16, "O": 57.54, "Si": 7.22, "Zr": 6.79}, "how_its_cells_were_made": "The learned potential PET-MAD-S 1.6 cooled 6 melts of about 98 atoms (starting temperature 3300 to 3700 K) at 73 to 82 K/ps, with its pressure corrected to DFT's, to 45% of their starting temperature, and then to 300 K in a few ps. VASP, in r²SCAN+rVV10 without spin, then relaxed each glass's atoms and volume at 0 K. Springs kept the hot anions from pairing. So fast a quench leaves more disorder than a real glass has, and the composition may really crystallise or unmix.", "cell": "Number 3 of 6. One cell's values scatter about the glass's.", "atoms_in_the_cell": {"Al": 15, "Na": 13, "O": 55, "Si": 7, "Zr": 6}, "structure": {"method": "A learned potential's quench, last relaxed in r²SCAN+rVV10 by our DFT code.", "cubic_cell_side_angstrom": 10.832, "positions_angstrom": {"Al": [[9.03, 9.92, 1.8], [2.39, 9.81, 6.1], [0.12, 1.22, 1.02], [4.92, 4.35, 0.46], [6.9, 3.89, 2.6], [8.59, 5.08, 8.36], [10.42, 3.62, 9.91], [5.46, 6.5, 2.68], [5.37, 5.35, 8.34], [1.36, 4.83, 7.25], [8.21, 10.12, 4.95], [9.99, 3.98, 2.03], [1.6, 4.52, 4.25], [1.08, 1.03, 8.96], [8.72, 1.81, 3.29]], "Na": [[0.17, 6.81, 1.51], [2.88, 3.26, 9.53], [5.62, 9.94, 2.04], [3.05, 7.06, 0.48], [7.44, 7.2, 6.64], [3.55, 6.8, 6.42], [7.58, 6.11, 0.2], [2.22, 8.5, 8.76], [8.75, 1.79, 7.24], [0.22, 7.5, 5.63], [0.5, 1.15, 4.33], [6.88, 2.44, 9.92], [1.64, 9.7, 1.44]], "O": [[2.32, 2.93, 4.11], [7.0, 2.18, 3.1], [4.63, 3.37, 5.0], [1.15, 7.1, 10.23], [7.24, 0.4, 8.68], [1.08, 6.55, 7.6], [4.44, 7.62, 3.5], [9.76, 2.21, 1.9], [3.82, 9.64, 7.13], [4.76, 5.92, 1.21], [2.23, 0.59, 5.51], [8.97, 3.45, 8.96], [5.93, 5.04, 3.69], [3.73, 3.21, 1.15], [7.72, 10.17, 0.69], [2.53, 5.99, 4.32], [4.62, 0.91, 3.61], [10.44, 0.53, 8.19], [0.55, 4.43, 5.74], [4.11, 9.04, 10.09], [4.79, 1.54, 6.62], [7.09, 3.56, 5.45], [0.8, 4.58, 8.97], [9.61, 10.15, 5.96], [10.22, 4.6, 0.48], [6.56, 3.92, 0.93], [9.17, 6.47, 4.31], [2.1, 10.71, 9.86], [2.36, 8.47, 4.95], [7.13, 6.99, 2.47], [1.44, 1.13, 2.13], [10.4, 10.44, 0.91], [7.02, 5.65, 8.73], [5.49, 5.52, 6.48], [1.98, 2.04, 7.9], [4.83, 4.2, 9.54], [2.96, 4.33, 6.95], [0.44, 2.09, 10.32], [8.7, 0.02, 3.36], [6.9, 0.17, 5.75], [0.96, 9.37, 7.12], [6.53, 8.03, 10.43], [2.02, 7.77, 2.36], [9.33, 8.32, 2.43], [4.62, 0.68, 9.34], [8.54, 4.29, 2.94], [3.8, 0.17, 1.05], [6.19, 8.87, 8.2], [9.63, 6.25, 9.18], [9.33, 9.03, 8.37], [4.5, 6.87, 8.76], [9.45, 2.4, 4.75], [0.22, 4.62, 3.21], [7.65, 8.53, 4.55], [8.91, 5.23, 6.68]], "Si": [[2.81, 7.5, 3.71], [5.32, 8.11, 9.38], [8.32, 7.53, 3.44], [0.4, 6.29, 9.11], [3.67, 10.65, 10.31], [5.76, 4.49, 5.28], [10.3, 9.95, 7.42]], "Zr": [[5.91, 1.7, 4.83], [2.98, 2.37, 6.15], [5.42, 10.77, 7.62], [9.38, 4.48, 4.96], [7.8, 9.59, 9.59], [3.24, 1.82, 2.44]]}}, "density": {"method": "The volume that VASP's r²SCAN+rVV10 gave after the learned potential's quench.", "known_error": "It was 4% from the measured density (root mean square) in 45 oxide glasses and dense films.", "g_per_cm3": 3.04}, "thermal_conductivity": {"method": "Calculated by the harmonic theory of Allen and Feldman, in r²SCAN+rVV10 without spin, by our plane-wave PAW DFT code. That relaxed the cell's atoms again at its volume, to 0.003 eV/Å, and found its force constants by perturbation theory, at 500 eV and Γ. They were interpolated to 4×4×4 wavevectors, with the long-ranged forces of the Born charges. A mode's diffusivity sums its couplings to the others by the heat flux, and we gave that sum's delta function a Gaussian's standard deviation of 1.2 meV, which is four spacings of the lower half of the modes. The modes have Bose–Einstein statistics, and the structure is frozen at every temperature. Anharmonicity, the long free paths of sound waves, any electrons' heat and a film's interfaces are left out.", "known_error": "It usually reads low, and it failed its check on films. For about 55 bulk oxide glasses at room temperature, it gave a median 0.8 of the measured value, and 0.65 to 1.1 for eight in ten. About a quarter of those were measured as diffusivities, which we multiplied by our own heat capacities. For 19 oxide and nitride films the median was 0.8 too, but that range was 0.5 to 1.6, and it predicted the changes between one laboratory's films no better than assuming none. In–Zn and In–Ga–Zn oxides read 0.45 to 0.75, and no oxide of Hf or Zr could be checked. Other temperatures are nearly unchecked, and the cold values can be much lower still, as Si₃N₄'s was at 100 K.", "at_300_k_w_per_m_k": 0.907, "along_x_y_and_z_at_300_k_w_per_m_k": [0.919, 0.834, 0.97], "by_temperature_w_per_m_k": {"100 K": 0.484, "150 K": 0.658, "200 K": 0.772, "250 K": 0.851, "300 K": 0.907, "400 K": 0.981, "500 K": 1.02, "600 K": 1.05}}, "dielectric_response": {"method": "Perturbation theory in r²SCAN+rVV10 by our DFT code, on a shifted 2×2×2 mesh, with the ions' part from the harmonic modes at Γ. One soft mode can dominate that part in a cell.", "known_error": "These weren't themselves checked against measurements. In 356 oxide cells both constants were a median 2% above those of a method in VASP, whose static constant erred by about 25% against measured oxides. That one was 1.6 to 1.8 times too high for five of nine films with much La or Zr, and only 0.4 to 0.6 of the four highest measured constants, those of Nb₂O₅, SrTa₂O₆, LaLuO₃ and a bismuth borate.", "electronic_dielectric_constant": 2.7, "static_dielectric_constant": 9.75, "mean_born_charges_e": {"Al": 2.62, "Na": 1.12, "O": -1.83, "Si": 3.01, "Zr": 4.27}}, "run_times": ["r²SCAN+rVV10 relaxation, perturbation theory with a field and Allen–Feldman sums in our DFT code (96 atoms): 459 s on 16 vCPUs (AMD EPYC)."]}